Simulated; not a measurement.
{"formula": "TiSnO4", "space_group": "I4_1md", "property": "effective masses", "method": {"name": "r²SCAN without spin–orbit coupling or phonons, as the bare bands' conductivity masses, averaged over each edge's carriers at 300 K", "program": "The DFT code and BoltzTraP2 26.3.1", "known_error": "In our tests against HSE06 with spin–orbit coupling, r²SCAN's mean masses were 8% off for the electrons of 12 semiconductors and 13% off for the holes of nine, which were mostly too light."}, "notes": ["A carrier's mass is the harmonic mean over directions.", "The distance to the next band is the least at one k-point, among the states within 0.1 eV of the edge.", "The remaining notes are on the crystal's structure and ground state.", "The gap in r²SCAN is typically 20 to 30% too narrow, by our tests."], "structure": {"cell": {"a": 6.618, "c": 6.177}, "sites": [["Ti", "4a", 0, 0, 0], ["Sn", "4a", 0, 0, 0.4978], ["O", "8b", 0, 0.1932, 0.7589], ["O", "8b", 0, 0.1965, 0.2363]], "relaxed_in": "r²SCAN", "starting_structure": "a calculated one from the Alexandria database"}, "values": {"electron_mass_mₑ": 1.1, "electron_masses_by_direction_mₑ": {"in the ab plane": 1.6, "along c": 0.7}, "electron_density_of_states_mass_mₑ": 1.2, "effective_density_of_conduction_states_at_300_K_per_cm3": 3.2e+19, "conduction_bottom_at": "Γ", "distance_to_the_next_conduction_band_eV": 0.48, "hole_mass_mₑ": 1.8, "hole_masses_by_direction_mₑ": {"in the ab plane": 1.6, "along c": 2.3}, "hole_density_of_states_mass_mₑ": 1.8, "effective_density_of_valence_states_at_300_K_per_cm3": 6e+19, "valence_top_at": "Γ", "distance_to_the_next_valence_band_eV": 0.54}, "ground_state": {"method": "r²SCAN", "program": "dft", "energy_above_hull_meV_per_atom": 49, "magnetic_order": "none"}, "notes_on_the_results": {"notes": ["The remaining notes are on the crystal's structure and ground state.", "Another structure of this formula, one from the Materials Project in space group Cmmm, lies 24 meV per atom below the crystal."]}, "run_times": {"this_property": ["r²SCAN single point with band energies, 3 runs (12 atoms, 4×4×4 k-mesh): from 8 s (bands at 59 k-points) to 15 s (bands at 97 k-points) on 4 vCPUs (AMD EPYC), summing to 31 s.", "r²SCAN single point with band energies, 2 runs (12 atoms, 4×4×4 k-mesh, bands at 320 k-points): 9 to 10 s each on 16 vCPUs (AMD EPYC).", "BoltzTraP2, band interpolation and Boltzmann transport (12 atoms, 2 bands, 180 irreducible k-points): 3 s on 4 vCPUs (AMD EPYC).", "Together these used 7.3 vCPU-minutes."]}}